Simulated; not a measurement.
{"title": "Rh dissolved in β-W", "series": ["Guests in β-W, between the sites", "Guests in β-W, on the host's site", "Rh in elemental metals, between the sites", "Rh in elemental metals, on the host's site"], "method": "Plane-wave PAW DFT in our DFT code, in a neutral periodic cell of the ideal crystal, of fixed size, at 0 K, with no zero-point energy or spin–orbit coupling. The learned potential PET-OMat-S 1.0 proposed starting structures, and gives none of the values. r²SCAN relaxed them with quicker settings: a 2×2×2 k-mesh, a smearing of 0.2 eV, coarser grids, larger cores for a host's late metals, and plane waves that fade out around 390 eV. r²SCAN's energies are single points at those structures, on a 5×5×5 mesh (interpolated from a coarser one) with that cutoff at 450 eV and a search for lower electronic and magnetic states, and are extrapolated from a smearing of 0.1 eV to none. PBEsol, RPBE and optB86b-vdW gave single points on the coarse mesh, with spin only where r²SCAN has moments and with those structures stretched to each one's own lattice, and take r²SCAN's correction for the mesh.", "definitions": "A solution energy is that of putting one guest atom in the crystal, and is positive where that costs energy. The guest comes from face-centred cubic Rh. A removed host atom joins the host. A relaxation volume is by how much the defect would swell a free crystal, from the cell's pressure. The strain energy is roughly what that swelling would take off the solution energy, and hasn't been taken off. A route's highest saddle includes the making of any vacancy, and so is its activation energy in equilibrium, along its easiest direction. Routes and sites that aren't listed aren't compared, and may be lower.", "known_errors": "These solution energies haven't been checked against measurements. Fast diffusers' activation energies in Ti and Zr were on average 24% off the measured ones. That misses our mark for the values. In metals, solutes' activation energies by vacancies were on average 6% off the measured ones, and their differences 74%. That misses our mark for the differences. In tests, a final mesh 1.6 times as dense moved 9 solution energies by 0.03 eV on average (0.9% of their size, and 0.06 eV at most). Cells of twice the size moved 15 solution energies by 0.05 eV on average (1.4% of their size, and 0.19 eV at most). VASP in our DFT code's place moved 9 solution energies by 0.01 eV on average (0.3% of their size, and 0.03 eV at most).", "host": {"name": "β-W", "structure": "A15 (the β phase)", "space_group": "Pm-3n (223)", "r²SCAN lattice constants, Å": [5.054, 5.054, 5.054], "r²SCAN bulk modulus, GPa": 314, "supercell": "128 sites, at least 14.29 Å from their images"}, "sites": {"on the W site": {"solution energy, eV": {"r²SCAN": -0.05, "PBEsol": -0.15, "RPBE": -0.07, "optB86b-vdW": -0.11}, "agreement": "r²SCAN, PBEsol, RPBE and optB86b-vdW put it from -0.15 to -0.05 eV, a spread of 200% of r²SCAN's value.", "in r²SCAN": {"guest's nearest atoms' distances, Å": {"W": [2.82, 2.82, 2.82, 2.82, 2.82, 2.82, 2.82, 2.82, 2.82, 2.82, 2.82, 2.82]}, "guest's Bader charge, e": -1.11, "guest's Bader volume, Å³": 17.1, "guest's moment, μB": 0.0, "relaxation volume, Å³": -3.0, "those distances in the perfect crystal, Å": {"W": [2.83, 2.83, 2.83, 2.83, 2.83, 2.83, 2.83, 2.83, 2.83, 2.83, 2.83, 2.83]}, "guest's distance from the site, Å": 0.0, "largest move of a host atom, Å": 0.02, "strain energy of the fixed cell, eV": 0.0, "atoms around the guest (x y z from it, Å)": "W -1.26 0.00 -2.52; W -1.26 0.00 2.52; W -2.52 -1.26 0.00; W 1.26 0.00 -2.52; W 1.26 0.00 2.52; W 2.52 -1.26 0.00; W 0.00 -2.52 -1.26; W -2.52 1.27 0.00; W 0.00 -2.52 1.26; W 0.00 2.52 -1.26; W 2.52 1.27 0.00; W 0.00 2.52 1.26", "each Wyckoff site's energy over the lowest, with the quicker settings, eV": [["2a", 0.0], ["6c", 0.92]]}}, "added, as an interstitial": {"solution energy, eV": {"r²SCAN": 6.78, "PBEsol": 6.6, "RPBE": 6.33, "optB86b-vdW": 6.42}, "agreement": "r²SCAN, PBEsol, RPBE and optB86b-vdW put it from 6.33 to 6.78 eV, a spread of 7% of r²SCAN's value.", "in r²SCAN": {"form": "The guest lies off the sites, 1.78 Å from the nearest.", "guest's nearest atoms' distances, Å": {"W": [2.31, 2.31, 2.32, 2.4, 2.4]}, "guest's Bader charge, e": -1.19, "guest's Bader volume, Å³": 15.5, "guest's moment, μB": 0.0, "relaxation volume, Å³": 21.3, "atoms around the guest (x y z from it, Å)": "W -0.01 1.63 -1.64; W 1.63 -0.02 1.64; W -1.64 -1.64 0.00; W -1.39 1.37 1.38; W 1.37 -1.39 -1.38; W 1.26 2.52 1.30; W 2.52 1.26 -1.29; W -2.54 1.29 -1.26; W -1.27 -1.30 -2.53; W 1.29 -2.54 1.26; W -1.30 -1.27 2.53", "strain energy of the fixed cell, eV": 0.22}}}, "compared": {"lowest of these sites": {"r²SCAN": "W site", "PBEsol": "W site", "RPBE": "W site", "optB86b-vdW": "W site"}, "each route's highest saddle over the guest on its lowest site, eV": {"as an interstitial": {"r²SCAN": 7.27, "PBEsol": 7.17, "RPBE": 6.84, "optB86b-vdW": 6.95}, "by vacancies": {"r²SCAN": 6.85, "PBEsol": 6.72, "RPBE": 6.33, "optB86b-vdW": 6.48}}, "lowest of these routes": {"r²SCAN": "by vacancies", "PBEsol": "by vacancies", "RPBE": "by vacancies", "optB86b-vdW": "by vacancies"}}, "run_times": ["r²SCAN relaxation of the perfect supercell, in our DFT code (128 atoms): 149 s on 16 vCPUs (AMD EPYC).", "r²SCAN single points at the full cutoff, on the fine mesh with a search for lower electronic states, and on the coarse mesh, in our DFT code (128 atoms): 1,072 s on 16 vCPUs (AMD EPYC).", "single points in PBEsol, RPBE, optB86b-vdW, in our DFT code (128 atoms): 197 s on 8 vCPUs (AMD EPYC).", "relaxations of a reference crystal or molecule in each functional, in our DFT code, 6 runs (1 to 8 atoms): 5 to 18 s each on 8 vCPUs (AMD EPYC).", "a search for single sites' forms with the learned potential PET-OMat-S 1.0, which only proposes structures (128 atoms): 65 s on 4 vCPUs (Intel Xeon).", "r²SCAN relaxations of one site, in our DFT code (128 atoms): 998 s on 8 vCPUs (AMD EPYC 9755).", "r²SCAN single points at the full cutoff, on the fine mesh with a search for lower electronic states, and on the coarse mesh, in our DFT code, 3 runs (128 to 129 atoms): 47 to 60 s each on one H100.", "single points in PBEsol, RPBE, optB86b-vdW, in our DFT code, 2 runs (128 to 129 atoms): 18 s each on one H100.", "a search for forms and paths with the learned potential PET-OMat-S 1.0, which only proposes structures (129 atoms): 453 s on 8 vCPUs (AMD EPYC).", "a stretch of the search for the lowest path, which is many r²SCAN relaxations and elastic bands, in our DFT code (129 atoms): 111 s on one H100."]}